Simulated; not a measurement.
{"formula": "PtOCl3", "space_group": "P2/c", "property": "electric field gradients and quadrupole couplings", "method": {"name": "r²SCAN+rVV10", "program": "dft", "known_error": "In our tests on 74 crystals, 83 quadrupole couplings of various elements lay typically 10% from the measured ones, and within 25% four times in five, though small ones can be far off."}, "notes": ["The gradients are for atoms at rest. Vzz is the tensor's principal value of largest size. A coupling is the size of eQVzz/h, for the isotope's tabulated quadrupole moment Q (Stone, IAEA, INDC(NDS)-0833, 2021). A site's number counts its element's sites in the structure's order.", "Spin–orbit coupling is left out, which can move the gradients at and beside Pt. In our tests it moved some heavy elements' by next to nothing, and Bi's in Bi₂Se₃ by over half.", "The remaining notes are on the crystal's structure and ground state.", "In our tests on compounds of Rh, Ir, Pd, Pt or Au with oxygen or a halogen, the gap in r²SCAN+rVV10 was typically 30 to 50% narrower than HSE06's, which may itself be too wide."], "caution": "Some of these results are doubtful; see the notes after them.", "values": {"sites": {"Pt": {"Vzz_1e21_V_per_m2": null}, "O": {"Vzz_1e21_V_per_m2": -24.2, "asymmetry": 0.81, "isotope": "17O", "quadrupole_coupling_size_MHz": 15.0, "highest_NQR_line_MHz": 4.09}, "Cl1": {"Vzz_1e21_V_per_m2": -24.9, "asymmetry": 0.55, "Vzz_axis": "at 89° to its shortest bond (to Pt)", "isotope": "35Cl", "quadrupole_coupling_size_MHz": 49.2, "highest_NQR_line_MHz": 25.8}, "Cl2": {"Vzz_1e21_V_per_m2": -25.3, "asymmetry": 0.35, "Vzz_axis": "at 89° to its shortest bond (to Pt)", "isotope": "35Cl", "quadrupole_coupling_size_MHz": 49.9, "highest_NQR_line_MHz": 25.4}, "Cl3": {"Vzz_1e21_V_per_m2": 35.0, "asymmetry": 0.04, "Vzz_axis": "towards a neighbouring Pt", "isotope": "35Cl", "quadrupole_coupling_size_MHz": 69.1, "highest_NQR_line_MHz": 34.6}}}, "structure": {"cell": {"a": 6.414, "b": 5.94, "c": 12.398, "beta": 91.26}, "sites": [["Pt", "4g", 0.0643, 0.1134, 0.1248], ["O", "4g", 0.0264, 0.3998, 0.3018], ["Cl", "4g", 0.1228, 0.2355, 0.5268], ["Cl", "4g", 0.2353, 0.0243, 0.7826], ["Cl", "4g", 0.3616, 0.2615, 0.057]], "relaxed_in": "r²SCAN+rVV10", "starting_structure": "a calculated one from the Alexandria database"}, "ground_state": {"method": "r²SCAN+rVV10", "program": "dft", "energy_above_hull_meV_per_atom": 117, "magnetic_order": "none"}, "notes_on_the_results": {"notes": ["In 10²¹ V/m², Vzz comes out as +8.72 (asymmetry 0.50) at Pt. That isn't given as a value, since it's what is left of large parts that cancel, on which our codes have disagreed.", "By Löwdin's projections, Cl1's p orbital along the axis of Vzz holds 1.98 electrons, and the two across it 1.62 each on average; Cl2's p orbital along the axis of Vzz holds 1.99 electrons, and the two across it 1.62 each on average; Cl3's p orbital along the axis of Vzz holds 1.40 electrons, and the two across it 1.98 each on average. These counts move charge from anions to cations, so they compare only between sites with like neighbours, and to about 0.03 electron. In our tests such counts followed large changes of a gradient, but not always those of about 10%.", "Where the asymmetry is near 1, Vzz's sign and axis say little."]}, "run_times": {"this_property": ["r²SCAN+rVV10 single point with electric field gradients (20 atoms, 100 k-points): 19 s on 16 vCPUs (Intel Xeon).", "r²SCAN+rVV10 single point (20 atoms, 100 k-points): 30 s on 16 vCPUs (Intel Xeon).", "Together these used 13 vCPU-minutes."]}}